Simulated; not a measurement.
{"formula": "MgRuIrO6", "space_group": "P-31c", "property": "phonon spectrum", "method": {"name": "harmonic phonons by finite displacements in r²SCAN", "program": "The DFT code for the forces and phonopy 4.13 for the interpolation, with our own scripts for the force constants and sums", "known_error": "In our tests on crystals that r²SCAN makes magnetic metals, the highest optical frequency at Γ, without any longitudinal shift, was typically 4% from the measured one and at worst 19% (12 crystals), but it gave a stable ferromagnet (hcp Co) a large imaginary mode in two programs."}, "notes": ["The force constants are from frozen waves at 4 distinct wavevectors, on a superlattice that is at least 9 Å across.", "The electrons are smeared by 0.15 eV, which weakens any anomaly that comes from the Fermi surface.", "On a superlattice under 10 Å across the displacements may be off by 5% or more, since it has few of the long waves on which they rest.", "The sums over the modes are given whether or not the crystal survives to each temperature, and leave out anharmonicity, thermal expansion, the electrons' part and the spins' part.", "The forces are those of its calculated ferrimagnetic order at 0 K.", "The k-points can move a metal's low modes far: in our tests a denser mesh raised one by half in one metal, and made a large imaginary one real in another.", "The spectrum is that of this magnetic state, and weak moments that the real metal lacks could hide an instability.", "An instability that the Fermi surface causes between the calculated wavevectors could be missed, as could a weak one to a uniform strain.", "The Debye temperature is that of a Debye spectrum with the same mean frequency, and can lie far from the usual one, which rests on the sound waves.", "The dispersion's lines are in the reciprocal axes of the conventional cell, and run from Γ up to the wave that doubles the primitive cell. A point with * is interpolated, which is least sure for the lowest branches, and can make a real mode imaginary. On a superlattice under 10 Å across, a low mode with * can be off by half or more, as one was in our test of HfVGe.", "The values leave out spin–orbit coupling.", "The remaining notes are on the crystal's structure and ground state.", "Without a U, r²SCAN can turn an insulating oxide or halide with moments into a metal.", "The magnetic orders were compared without spin–orbit coupling, which is strong on Ru and Ir, and can change which is lowest.", "r²SCAN can give a metal moments that are too large, or that the real one lacks, and can choose the wrong order."], "caution": "Some of these results are doubtful; see the notes after them.", "structure": {"cell": {"a": 4.981, "c": 8.495}, "sites": [["Mg", "2c", "1/3", "2/3", 0.25], ["Ru", "2b", 0, 0, 0], ["Ir", "2d", "2/3", "1/3", 0.25], ["O", "12i", 0.0098, 0.3357, 0.6234]], "relaxed_in": "r²SCAN", "starting_structure": "a calculated one from the Alexandria database"}, "values": {"has_imaginary_modes": false, "highest_frequency_cm-1": 690, "optical_frequencies_at_gamma_cm-1": [135, 147, 147, 188, 188, 200, 204, 244, 244, 252, 279, 279, 281, 281, 296, 330, 330, 331, 331, 360, 375, 375, 383, 383, 385, 413, 418, 418, 421, 461, 461, 463, 482, 498, 498, 501, 511, 511, 545, 548, 550, 550, 550, 590, 590, 618, 618, 628, 628, 645, 673], "frequencies_at_zone_boundary_cm-1": {"A": [89, 89, 89, 89, 105, 105, 198, 198, 233, 233, 233, 233, 272, 272, 276, 276, 276, 276, 329, 329, 329, 329, 372, 372, 380, 380, 380, 380, 421, 421, 443, 443, 443, 443, 464, 464, 498, 498, 498, 498, 526, 526, 548, 548, 577, 577, 577, 577, 622, 622, 622, 622, 660, 660], "M": [109, 118, 131, 142, 147, 158, 163, 195, 195, 212, 224, 225, 232, 273, 277, 283, 299, 313, 316, 330, 346, 350, 351, 352, 365, 386, 389, 395, 398, 432, 435, 455, 456, 467, 471, 482, 504, 506, 516, 518, 521, 533, 547, 566, 578, 582, 583, 589, 592, 592, 620, 620, 658, 683], "L": [118, 118, 134, 134, 152, 152, 187, 187, 197, 197, 213, 213, 258, 258, 280, 280, 308, 308, 322, 322, 345, 345, 354, 354, 375, 375, 391, 391, 422, 422, 444, 444, 464, 464, 482, 482, 501, 501, 510, 510, 530, 530, 540, 540, 571, 571, 596, 596, 606, 606, 613, 613, 671, 671]}, "dispersion_cm-1": {"(ζ, 0, 0)": {"ζ = 0": [0, 0, 0, 135, 147, 147, 188, 188, 200, 204, 244, 244, 252, 279, 279, 281, 281, 296, 330, 330, 331, 331, 360, 375, 375, 383, 383, 385, 413, 418, 418, 421, 461, 461, 463, 482, 498, 498, 501, 511, 511, 545, 548, 550, 550, 550, 590, 590, 618, 618, 628, 628, 645, 673], "ζ = 1/4*": [72, 84, 120, 132, 135, 140, 169, 197, 205, 214, 235, 236, 259, 263, 275, 283, 284, 299, 324, 332, 346, 350, 352, 363, 371, 372, 386, 389, 409, 426, 440, 450, 456, 462, 465, 476, 487, 498, 510, 520, 521, 536, 547, 552, 560, 565, 590, 599, 602, 607, 614, 626, 664, 672], "ζ = 1/2": [109, 118, 131, 142, 147, 158, 163, 195, 195, 212, 224, 225, 232, 273, 277, 283, 299, 313, 316, 330, 346, 350, 351, 352, 365, 386, 389, 395, 398, 432, 435, 455, 456, 467, 471, 482, 504, 506, 516, 518, 521, 533, 547, 566, 578, 582, 583, 589, 592, 592, 620, 620, 658, 683]}, "(ζ, ζ, 0)": {"ζ = 0": [0, 0, 0, 135, 147, 147, 188, 188, 200, 204, 244, 244, 252, 279, 279, 281, 281, 296, 330, 330, 331, 331, 360, 375, 375, 383, 383, 385, 413, 418, 418, 421, 461, 461, 463, 482, 498, 498, 501, 511, 511, 545, 548, 550, 550, 550, 590, 590, 618, 618, 628, 628, 645, 673], "ζ = 1/3*": [119, 123, 123, 137, 153, 153, 184, 184, 202, 209, 215, 215, 250, 250, 281, 291, 291, 320, 320, 323, 345, 345, 361, 363, 378, 378, 386, 386, 393, 417, 438, 444, 467, 467, 493, 503, 503, 511, 513, 513, 531, 531, 544, 546, 575, 575, 592, 592, 598, 598, 622, 622, 646, 683], "ζ = 1/2": [109, 118, 131, 142, 147, 158, 163, 195, 195, 212, 224, 225, 232, 273, 277, 283, 299, 313, 316, 330, 346, 350, 351, 352, 365, 386, 389, 395, 398, 432, 435, 455, 456, 467, 471, 482, 504, 506, 516, 518, 521, 533, 547, 566, 578, 582, 583, 589, 592, 592, 620, 620, 658, 683]}, "(0, 0, ζ)": {"ζ = 0": [0, 0, 0, 135, 147, 147, 188, 188, 200, 204, 244, 244, 252, 279, 279, 281, 281, 296, 330, 330, 331, 331, 360, 375, 375, 383, 383, 385, 413, 418, 418, 421, 461, 461, 463, 482, 498, 498, 501, 511, 511, 545, 548, 550, 550, 550, 590, 590, 618, 618, 628, 628, 645, 673], "ζ = 1/4*": [46, 46, 58, 126, 126, 128, 201, 201, 207, 207, 246, 246, 255, 272, 272, 282, 282, 290, 329, 329, 331, 331, 363, 377, 377, 381, 382, 382, 417, 422, 425, 425, 458, 458, 461, 476, 498, 498, 503, 503, 509, 541, 548, 548, 562, 562, 587, 587, 619, 619, 626, 626, 649, 669], "ζ = 1/2": [89, 89, 89, 89, 105, 105, 198, 198, 233, 233, 233, 233, 272, 272, 276, 276, 276, 276, 329, 329, 329, 329, 372, 372, 380, 380, 380, 380, 421, 421, 443, 443, 443, 443, 464, 464, 498, 498, 498, 498, 526, 526, 548, 548, 577, 577, 577, 577, 622, 622, 622, 622, 660, 660]}}, "density_of_states": {"bin_width_cm-1": 40, "percent_of_modes": [0, 1, 4, 6, 4, 7, 5, 7, 8, 10, 5, 8, 8, 8, 8, 6, 3, 1]}, "mean_frequency_cm-1": 391, "mean_frequency_by_element_cm-1": {"Mg": 355, "Ru": 237, "Ir": 192, "O": 456}, "debye_temperature_of_the_mean_frequency_K": 750, "widest_gap_cm-1": 12, "branch_groups": [{"branches": 52, "range_cm-1": [0, 629], "kinetic_energy_percent": {"O": 66, "Ir": 11, "Mg": 11, "Ru": 12}}, {"branches": 2, "range_cm-1": [641, 690], "kinetic_energy_percent": {"O": 97}}], "zero_point_energy_meV_per_atom": 72.7, "vibrational_free_energy_meV_per_atom": {"50 K": 73, "100 K": 72, "200 K": 66, "298 K": 53, "600 K": -21, "1000 K": -174}, "vibrational_entropy_J_per_K_mol_atoms": {"50 K": 0.5, "100 K": 2.7, "200 K": 9.2, "298 K": 15.7, "600 K": 30.4, "1000 K": 42.5}, "isochoric_heat_capacity_J_per_K_mol_atoms": {"50 K": 1.5, "100 K": 5.5, "200 K": 13.7, "298 K": 18.4, "600 K": 23.0, "1000 K": 24.2}, "isochoric_specific_heat_at_298_K_J_per_g_K": 0.4, "mean_on_site_force_constant_N_per_m": {"Mg": 201, "Ru": 384, "Ir": 581, "O": 212}, "rms_displacement_along_one_axis_at_298_K_Å": {"Mg": 0.067, "Ru": 0.049, "Ir": 0.047, "O": 0.068}, "rms_displacement_along_one_axis_at_0_K_Å": {"Mg": 0.048, "Ru": 0.029, "Ir": 0.024, "O": 0.052}, "rms_displacement_by_axis_at_298_K_Å": {"Mg": {"c": 0.077, "perpendicular to c": 0.061}, "Ru": {"c": 0.05, "perpendicular to c": 0.048}, "Ir": {"c": 0.051, "perpendicular to c": 0.046}, "O": {"c": 0.07, "perpendicular to c": 0.066}}}, "ground_state": {"method": "r²SCAN", "program": "dft", "energy_above_hull_meV_per_atom": 89, "magnetic_order": "ferrimagnetic"}, "notes_on_the_results": {"notes": ["The zone's boundary is listed only where a wave doubles the cell. The softest mode there has 52% of its kinetic energy on Ir, 22% on Ru and 21% on O, and moves the atoms mostly perpendicular to c. Ir moves furthest.", "It's calculated as a metal, without LO–TO splitting, so if the real crystal has a gap, the top of each band of modes may be too low."]}, "run_times": {"this_property": ["r²SCAN single point, 48 runs (spin-polarised): from 15 s (18 atoms, 384 k-points) to 3.3 min (36 atoms, 192 k-points) on 16 vCPUs, summing to 1.7 h.", "phonopy, phonon spectrum and thermal properties from given force constants (18 atoms): 3 s on 4 vCPUs (AMD EPYC).", "phonopy, phonon density of states from given force constants (18 atoms): 2 s on 4 vCPUs (AMD EPYC).", "phonopy, phonon dispersion from given force constants (18 atoms): 2 s on 4 vCPUs (AMD EPYC).", "Together these used 27 vCPU-hours."]}}